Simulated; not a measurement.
{"material": "amorphous C₇₂B₂₈ at 2.901 g/cm³", "nominal_atomic_percent": {"B": 28.0, "C": 72.0}, "how_its_cells_were_made": "Learned potentials (NEPs) cooled 6 melts of about 100 atoms (starting temperature 4200 to 4800 K) at 9.2 to 39 K/ps, at the stated density. Of several coolings of each, the amorphous one of lowest energy was annealed by the learned potential PET-MAD. The amorphous ones were 6 from NEP89. VASP, in r²SCAN+rVV10 without spin, then relaxed each glass's atoms at 0 K. Springs hindered gas molecules from forming while it was hot. The density is an input. So fast a quench leaves far more dangling bonds than a real film has, and the composition may really crystallise or unmix.", "cell": "Number 2 of 6. One cell's values scatter about the glass's.", "atoms_in_the_cell": {"B": 28, "C": 72}, "structure": {"method": "A learned potential's quench, last relaxed in r²SCAN+rVV10 by our DFT code.", "cubic_cell_side_angstrom": 8.743, "positions_angstrom": {"B": [[6.89, 0.57, 1.84], [4.55, 2.04, 1.72], [6.12, 7.78, 5.74], [1.96, 2.85, 4.08], [8.3, 2.95, 2.72], [1.83, 5.01, 5.52], [6.42, 2.35, 6.37], [1.25, 2.68, 7.71], [2.69, 7.87, 0.72], [4.15, 4.39, 0.76], [5.25, 0.69, 2.86], [8.1, 4.99, 6.41], [4.69, 2.56, 4.01], [3.46, 2.53, 7.88], [6.58, 4.47, 0.39], [8.55, 2.68, 0.58], [7.86, 3.02, 7.08], [6.37, 8.16, 3.21], [4.41, 6.0, 8.21], [1.91, 0.08, 4.46], [2.68, 5.77, 0.45], [0.67, 7.48, 6.32], [3.81, 8.31, 2.87], [6.04, 6.59, 4.63], [8.55, 5.58, 4.3], [7.25, 8.41, 6.84], [5.45, 4.31, 7.03], [3.57, 0.49, 8.36]], "C": [[0.42, 5.12, 1.75], [6.23, 2.91, 4.08], [5.93, 6.9, 2.26], [6.23, 4.35, 2.01], [7.03, 8.5, 0.52], [4.73, 4.43, 2.21], [5.05, 7.29, 8.67], [3.4, 6.81, 4.87], [2.19, 8.41, 8.12], [4.05, 2.62, 6.42], [0.53, 2.48, 6.39], [2.97, 6.02, 7.43], [8.17, 6.71, 8.29], [0.05, 0.13, 6.97], [6.07, 1.86, 1.96], [3.46, 7.21, 6.32], [8.5, 7.98, 0.38], [1.69, 5.86, 1.87], [2.2, 7.41, 6.99], [2.68, 4.15, 0.48], [3.38, 8.29, 4.4], [7.29, 5.96, 0.42], [6.77, 4.04, 6.26], [2.18, 8.33, 2.08], [0.04, 1.2, 6.1], [7.03, 5.46, 4.09], [0.72, 0.24, 8.36], [7.96, 8.51, 2.77], [6.77, 5.63, 2.61], [8.63, 7.46, 1.87], [4.59, 5.97, 4.43], [1.24, 7.16, 2.46], [8.36, 8.65, 4.09], [4.83, 4.71, 5.1], [8.01, 6.02, 1.77], [4.93, 8.6, 7.85], [4.68, 8.15, 6.43], [0.82, 3.22, 5.11], [1.94, 0.95, 2.33], [2.1, 1.89, 1.18], [8.43, 6.38, 7.0], [2.65, 5.23, 3.04], [6.66, 1.68, 4.9], [6.3, 4.24, 4.8], [4.4, 0.36, 5.25], [6.45, 0.41, 8.02], [1.96, 3.37, 1.58], [4.4, 6.89, 2.28], [2.34, 3.69, 7.83], [4.05, 4.1, 6.11], [6.61, 1.93, 7.79], [2.76, 4.68, 6.72], [7.29, 3.04, 8.59], [5.72, 0.52, 4.41], [4.12, 5.6, 2.95], [0.24, 2.19, 3.92], [8.13, 1.22, 4.76], [0.5, 3.72, 1.65], [3.88, 6.91, 0.88], [0.66, 7.84, 4.73], [6.74, 3.05, 2.68], [2.6, 3.69, 2.93], [0.39, 4.63, 5.35], [4.04, 3.21, 2.79], [0.97, 6.67, 3.89], [4.12, 1.83, 5.31], [5.17, 4.63, 8.41], [2.23, 5.96, 4.35], [3.49, 1.68, 0.53], [0.91, 1.66, 0.19], [1.63, 1.4, 3.69], [6.28, 7.17, 0.77]]}}, "density": {"method": "It's an input.", "g_per_cm3": 2.9}, "pressure": {"method": "The static pressure at that density, in r²SCAN+rVV10 by our DFT code.", "known_error": "It was within 1.5 GPa of VASP's in 19 films. It depends on the quench, and isn't a prediction of a deposited film's stress.", "caution": "Some of these results are doubtful; see the notes after them.", "gpa": 10.2, "notes_on_the_results": {"caution": ["At this density the quenched network is strongly compressed, so the values below aren't those of a film that is free of stress."]}}, "thermal_conductivity": {"method": "Calculated by the harmonic theory of Allen and Feldman, in r²SCAN+rVV10 without spin, by our plane-wave PAW DFT code. That relaxed the cell's atoms again at its volume, to 0.003 eV/Å, and found its force constants by perturbation theory, at 500 eV and the k-point (¼, ¼, ¼). They were interpolated to 4×4×4 wavevectors, with the long-ranged forces of the Born charges. A mode's diffusivity sums its couplings to the others by the heat flux, and we gave that sum's delta function a Gaussian's standard deviation of 2.8 meV, which is four spacings of the lower half of the modes. The modes have Bose–Einstein statistics, and the structure is frozen at every temperature. Anharmonicity, the long free paths of sound waves, any electrons' heat and a film's interfaces are left out.", "known_error": "It failed its check, and can read far too low. For 17 films of silicon nitride, silicon and carbon at room temperature, it gave a median 0.7 of the measured value, and 0.4 to 1.0 for eight in ten. It told them apart no better than one constant does. Hydrogenated silicon came out at a third of the measured value, and a bulk diamond-like carbon at under a tenth. Three carbon films read 0.8 to 1.5 at room temperature, and 0.4 to 0.9 at 100 K.", "cautions": ["Some of these results are doubtful; see the notes after them."], "at_300_k_w_per_m_k": 2.06, "along_x_y_and_z_at_300_k_w_per_m_k": [2.0, 2.06, 2.12], "by_temperature_w_per_m_k": {"100 K": 0.451, "150 K": 0.877, "200 K": 1.32, "250 K": 1.72, "300 K": 2.06, "400 K": 2.56, "500 K": 2.89, "600 K": 3.11}, "notes_on_the_results": {"cautions": ["In this cell, halving or doubling the Gaussian changes the value at 300 K by 13%.", "In this cell, halving or doubling the Gaussian changes the value at 100 K by 39%."]}}, "dielectric_response": {"method": "Perturbation theory in r²SCAN+rVV10 by our DFT code, on a shifted 2×2×2 mesh, with the ions' part from the harmonic modes at Γ. One soft mode can dominate that part in a cell.", "known_error": "These weren't checked against measurements, and defect levels in a quenched cell's gap can inflate them. In 16 cells the electronic constant was a median 7% above that of a method in VASP, and the static one 11%.", "electronic_dielectric_constant": 10.3, "static_dielectric_constant": 12.9, "mean_born_charges_e": {"B": 1.24, "C": -0.48}}, "run_times": ["r²SCAN+rVV10 relaxation, perturbation theory with a field and Allen–Feldman sums in our DFT code (100 atoms): 328 s on 16 vCPUs (AMD EPYC)."]}